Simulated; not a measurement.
{"formula": "KIr2As2", "space_group": "I4/mmm", "property": "relaxed structure and formation energy", "method": {"name": "r²SCAN", "program": "our DFT code", "known_error": "On compounds other than oxides and halides in our tests, it missed measured formation enthalpies by 0.06 eV per atom and volumes by 1.6% on average. Its competing phases and elements may have used any of our builds. Put on one zero, their energies agreed within 0.13 meV per atom in nine of ten, but about one magnetic run in fifty ended in another state."}, "notes": ["A learned potential took the relaxation's first steps, and DFT finished it. No distortion of lower symmetry was looked for, except any that an order of spins or orbitals brings, so the crystal may be unstable against one.", "The values with spin–orbit coupling rest on a further run, with no atom moved. All the others leave it out. In our tests on six compounds, our DFT code and VASP differed by 0.01 eV per atom on average in the coupling's effect on the formation energy.", "The hull is built from a list of measured and predicted phases of these elements, in the same method. Most of those were relaxed by a learned potential and then loosely by DFT, which in a few left the potential's cell as it was.", "In our tests the cohesive energies of 22 transition metals missed by 0.4 eV per atom on average, and a compound carries its elements' errors in proportion.", "The states at the Fermi level are averaged over about 0.1 eV.", "The formation energy is relative to bcc K, fcc Ir and black As (not its usual form).", "Our list of phases has no other structure of this formula, so none was compared.", "The relaxed crystal is itself among the listed phases, one from the Materials Project."], "structure": {"cell": {"a": 4.023, "c": 13.381}, "sites": [["K", "2a", 0, 0, 0], ["Ir", "4d", 0, 0.5, 0.25], ["As", "4e", 0, 0, 0.3536]], "relaxed_in": "r²SCAN", "before_relaxation": {"source": "a calculated one from the Materials Project", "space_group": "I4/mmm", "cell": {"a": 4.03, "c": 13.389}, "sites": [["K", "2a", 0, 0, 0], ["Ir", "4d", 0, 0.5, 0.25], ["As", "4e", 0, 0, 0.3538]]}}, "values": {"formation_energy_eV_per_atom": -0.54, "energy_above_hull_meV_per_atom": 0, "cohesive_energy_eV_per_atom": 4.71, "band_gap_eV": 0.0, "states_at_fermi_level_per_eV_per_atom": 0.25, "unenhanced_sommerfeld_coefficient_mJ_per_K2_per_mol_of_atoms": 0.59, "density_g_per_cm3": 8.79, "volume_Å3_per_atom": 21.66, "magnetic_order": "none", "formation_energy_with_spin_orbit_eV_per_atom": -0.514, "band_gap_with_spin_orbit_eV": 0.0, "states_at_fermi_level_with_spin_orbit_per_eV_per_atom": 0.26, "dimensions_of_bonding": 3, "is_polar": false, "nearest_neighbours_Å": {"Ir–As": 2.44, "K–As": 3.45}, "neighbours": {"K": "8 As at 3.45 Å [KAs₈ cube]", "Ir": "4 As at 2.44 Å and 4 Ir at 2.84 Å [IrAs₄ tetrahedron]", "As": "4 Ir at 2.44 Å and 4 K at 3.45 Å"}, "shortest_distances_of_other_pairs_Å": {"K–Ir": 3.9}, "lowest_mixture_of_other_formulas": [{"formula": "KIrAs", "space_group": "P4/nmm", "share_of_atoms": 0.6, "formation_energy_eV_per_atom": -0.47, "structure_is_from": "Alexandria"}, {"formula": "IrAs2", "space_group": "P2_1/c", "share_of_atoms": 0.3, "formation_energy_eV_per_atom": -0.555, "structure_is_from": "the Materials Project"}, {"formula": "Ir", "share_of_atoms": 0.1}], "energy_above_that_mixture_meV_per_atom": -91}, "notes_on_the_results": {"notes": ["Through its 4 As, Ir shares edges with 4 Ir, and corners with 4 Ir (Ir–As–Ir 111°). That count leaves out K.", "No lower state came from starting with parallel spins."]}, "run_times": {"relaxation_and_ground_state": ["Our DFT code, r²SCAN single point, 5 runs (5 atoms): from 8 s (288 k-points, light settings) to 15 s (800 k-points) on 4 vCPUs (Intel Xeon), summing to 56 s.", "Our DFT code, r²SCAN relaxation (5 atoms, 400 k-points, 6 steps): 18 s on 4 vCPUs (Intel Xeon).", "Our DFT code, r²SCAN single point with band energies (5 atoms, 400 k-points, bands at 184 k-points): 22 s on 4 vCPUs (Intel Xeon).", "Our DFT code, r²SCAN single point with density of states (5 atoms, 147 k-points, 1,176-point k-mesh for the density of states): 13 s on 4 vCPUs (Intel Xeon).", "Our DFT code, r²SCAN+SOC single point with density of states (5 atoms, 147 k-points, 1,176-point k-mesh for the density of states): 11 s on 16 vCPUs (Intel Xeon).", "Together these used 10 vCPU-minutes."]}}